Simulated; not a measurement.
{"material": "amorphous Co₇₆P₂₄", "nominal_atomic_percent": {"Co": 76.0, "P": 24.0}, "how_its_cells_were_made": "The learned potential PET-OMat-S 1.0 cooled 4 melts of about 100 atoms (starting temperature 1600 to 1800 K) at 18 to 19 K/ps, with its pressure corrected to DFT's, to 45% of their starting temperature, and then to 300 K in a few ps. VASP, in r²SCAN at one k-point, with collinear spin from a ferromagnetic start, then relaxed each glass's atoms and volume at 0 K. So fast a quench leaves more disorder than a real glass has, and the composition may really crystallise or unmix.", "cell": "Number 2 of 4. One cell's values scatter about the glass's.", "atoms_in_the_cell": {"Co": 76, "P": 24}, "structure": {"method": "A learned potential's quench, relaxed in r²SCAN by VASP.", "cubic_cell_side_angstrom": 10.284, "positions_angstrom": {"Co": [[4.29, 8.58, 5.28], [5.8, 7.0, 1.75], [0.3, 9.59, 1.46], [0.1, 5.26, 4.22], [3.67, 5.65, 2.85], [4.71, 4.93, 7.63], [4.93, 0.19, 1.59], [2.02, 4.66, 8.13], [3.76, 4.21, 9.75], [6.71, 1.36, 7.17], [1.21, 0.9, 10.11], [9.77, 5.1, 1.66], [3.81, 0.61, 9.73], [4.9, 7.68, 7.38], [3.43, 3.84, 4.68], [7.08, 4.02, 7.44], [9.28, 1.54, 0.65], [4.27, 8.45, 2.84], [4.9, 2.34, 8.21], [0.99, 1.45, 2.23], [3.3, 1.57, 3.3], [0.9, 6.19, 6.33], [1.07, 3.85, 6.04], [0.41, 0.89, 6.32], [9.45, 0.68, 8.74], [6.7, 9.22, 2.85], [5.97, 1.85, 3.1], [5.47, 4.66, 1.19], [4.84, 1.79, 5.45], [9.21, 7.34, 7.15], [5.26, 2.34, 0.51], [4.45, 0.13, 7.18], [0.57, 8.64, 5.54], [6.1, 0.04, 9.34], [0.79, 2.54, 8.12], [0.92, 6.71, 8.68], [6.64, 0.12, 5.07], [9.95, 2.57, 4.38], [7.24, 2.74, 5.11], [0.86, 3.32, 0.32], [8.48, 0.91, 2.83], [9.66, 4.73, 7.82], [7.53, 3.14, 1.56], [1.85, 5.45, 0.43], [2.9, 2.44, 6.78], [7.86, 6.89, 3.32], [8.86, 2.32, 7.06], [2.13, 0.33, 7.9], [8.32, 4.27, 3.51], [7.36, 2.23, 9.34], [7.45, 5.46, 5.44], [2.66, 10.1, 1.49], [2.19, 9.18, 3.59], [1.69, 3.72, 2.79], [2.32, 7.69, 1.68], [5.92, 4.5, 3.62], [2.45, 7.02, 4.58], [1.74, 8.81, 9.77], [8.56, 9.71, 6.78], [4.79, 5.98, 5.35], [2.67, 0.19, 5.48], [4.23, 8.46, 0.33], [8.09, 9.67, 0.57], [7.28, 7.98, 8.47], [8.05, 7.11, 0.63], [0.33, 0.14, 4.01], [8.66, 9.11, 4.32], [0.27, 7.69, 3.27], [6.95, 7.82, 5.74], [9.58, 8.66, 9.35], [5.74, 6.3, 9.53], [3.26, 6.66, 8.95], [2.92, 2.29, 1.04], [7.95, 4.71, 9.92], [0.24, 7.22, 0.69], [2.36, 8.21, 7.02]], "P": [[9.32, 3.09, 9.29], [7.42, 5.37, 1.8], [0.4, 9.27, 7.63], [3.96, 6.26, 0.73], [3.06, 6.13, 6.68], [6.38, 8.4, 0.15], [4.7, 0.04, 3.92], [3.65, 8.98, 8.63], [9.72, 3.0, 2.25], [6.58, 6.22, 7.33], [5.44, 3.86, 5.8], [1.8, 2.14, 4.75], [9.27, 7.05, 5.02], [2.7, 2.44, 9.08], [9.08, 6.43, 9.17], [6.97, 1.1, 1.07], [8.82, 8.53, 2.2], [5.94, 3.98, 9.39], [5.76, 7.22, 3.93], [6.39, 9.45, 7.13], [4.27, 3.38, 2.5], [8.69, 0.92, 5.14], [9.09, 4.11, 5.77], [1.39, 5.94, 2.6]]}}, "density": {"method": "The volume that VASP's r²SCAN gave after the learned potential's quench.", "known_error": "Against 31 measured amorphous metals it was 3% high on average, and its root-mean-square error in a change was 9%.", "g_per_cm3": 7.97}}